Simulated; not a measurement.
{"formula": "Cr5Se6", "space_group": "P-31c", "property": "relaxed structure and formation energy", "method": {"name": "r²SCAN", "program": "dft", "known_error": "On magnetic metals in our tests, it missed measured formation enthalpies by 0.08 eV per atom and volumes by 2% on average. Its competing phases and elements may have used any of our builds. Put on one zero, their energies agreed within 0.13 meV per atom in nine of ten, but about one magnetic run in fifty ended in another state."}, "notes": ["A learned potential took the relaxation's first steps, and DFT finished it. No distortion of lower symmetry was looked for, except any that an order of spins or orbitals brings, so the crystal may be unstable against one.", "The hull is built from a list of measured and predicted phases of these elements, in the same method. Most of those were relaxed by a learned potential and then loosely by DFT, which in a few left the potential's cell as it was.", "In our tests the cohesive energies of 22 transition metals missed by 0.4 eV per atom on average, and a compound carries its elements' errors in proportion.", "The states at the Fermi level are averaged over about 0.1 eV.", "A label such as Cr1 counts that element's sites, in the structure's order.", "The formation energy is relative to antiferromagnetic bcc Cr and trigonal Se.", "Our list of phases has no other structure of this formula, so none was compared.", "Without a U, r²SCAN can turn an insulating sulfide or selenide with moments into a metal, as r²SCAN did GaV₄S₈ in our tests, though most such metals had no gap in HSE06 either.", "r²SCAN can give a metal moments that are too large, or that the real one lacks, and can choose the wrong order.", "r²SCAN's large moments on Cr made several metals' volumes over 5% too large in our tests.", "r²SCAN puts the magnetic metals Cr, Fe and Co too low in energy beside many of their compounds, so this crystal's energy above the hull may be too high."], "caution": "Some of these results are doubtful; see the notes after them.", "structure": {"cell": {"a": 6.43, "c": 12.176}, "sites": [["Cr", "2a", 0, 0, 0.25], ["Cr", "2b", 0, 0, 0], ["Cr", "2c", "1/3", "2/3", 0.25], ["Cr", "4f", "1/3", "2/3", 0.5096], ["Se", "12i", 0.0107, 0.3375, 0.1205]], "relaxed_in": "r²SCAN", "before_relaxation": {"source": "a guess, made by putting other elements into another crystal's structure, and relaxing or resizing it with learned potentials", "space_group": "P-31c", "cell": {"a": 6.443, "c": 12.276}, "sites": [["Cr", "2a", 0, 0, 0.25], ["Cr", "2b", 0, 0, 0], ["Cr", "2c", "1/3", "2/3", 0.25], ["Cr", "4f", "1/3", "2/3", 0.5106], ["Se", "12i", 0.0107, 0.3372, 0.12]]}}, "values": {"formation_energy_eV_per_atom": -0.785, "energy_above_hull_meV_per_atom": 3, "cohesive_energy_eV_per_atom": 3.75, "band_gap_eV": 0.0, "states_at_fermi_level_per_eV_per_atom": 0.37, "unenhanced_sommerfeld_coefficient_mJ_per_K2_per_mol_of_atoms": 0.87, "density_g_per_cm3": 5.59, "volume_Å3_per_atom": 19.82, "magnetic_order": "ferromagnetic", "kind_of_order_is_decided_in_this_method": true, "net_moment_μB_per_formula_unit": 18.0, "dimensions_of_bonding": 3, "is_polar": false, "nearest_neighbours_Å": {"Cr–Se": 2.58}, "neighbours": {"Cr1": "6 Se at 2.66 Å and 2 Cr at 3.04 Å [CrSe₆ octahedron]", "Cr2": "6 Se at 2.59 Å and 2 Cr at 3.04 Å [CrSe₆ octahedron]", "Cr3": "6 Se at 2.62 Å [CrSe₆ octahedron]", "Cr4": "6 Se (3 at 2.58 and 3 at 2.63 Å) [CrSe₆ octahedron, angles 87 to 95°]", "Se": "5 Cr at 2.58 to 2.66 Å"}, "lowest_mixture_of_other_formulas": [{"formula": "Cr3Se4", "space_group": "C2/m", "share_of_atoms": 0.955, "formation_energy_eV_per_atom": -0.826, "structure_is_from": "the Materials Project"}, {"formula": "Cr", "share_of_atoms": 0.045}], "energy_above_that_mixture_meV_per_atom": 3}, "notes_on_the_results": {"notes": ["Through their 6 Se, Cr1 and Cr3 each share faces with 2 Cr, edges with 3 Cr, and corners with 12 Cr (Cr–Se–Cr 129 to 135°). Through its 6 Se, Cr2 shares faces with 2 Cr, edges with 6 Cr, and corners with 6 Cr (Cr–Se–Cr 134°). Through its 6 Se, Cr4 shares a face with 1 Cr, edges with 6 Cr, and corners with 9 Cr (Cr–Se–Cr 129 to 135°).", "The relaxed crystal is itself among the listed phases, one built by analogy with a form of Cr₅S₆.", "The Cr ions lie on a symmetry axis and, by a rough count from the net moment, may have their d level partly filled, and no run started from a Jahn–Teller distortion that alternates from ion to ion. So r²SCAN could have missed a gap that needs such a distortion, or an order of the orbitals or charges."]}, "run_times": {"relaxation_and_ground_state": ["The learned potential PET-OMat, first guess at the structure, which DFT may not use (22 atoms): 8 s on 4 vCPUs (Intel Xeon).", "r²SCAN single point (22 atoms, 32 k-points, spin-polarised): 39 s on 4 vCPUs (Intel Xeon).", "r²SCAN single point, 24 runs (spin-polarised): from 13 s (22 atoms, 144 k-points, light settings) to 3.3 min (88 atoms, 48 k-points, light settings) on 16 vCPUs (Intel Xeon), summing to 19 min.", "r²SCAN relaxation, 2 runs (22 atoms, 108 k-points, spin-polarised): 21 s (4 steps) and 31 s (5 steps) on 16 vCPUs.", "r²SCAN single point with band energies, 3 runs (22 atoms, 256 k-points, spin-polarised): from 50 s (bands at 15 k-points) to 73 s (bands at 72 k-points) on 16 vCPUs (Intel Xeon), summing to 3.0 min.", "Together these used 6.2 vCPU-hours."]}}